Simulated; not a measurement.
{"formula": "YPt4Ga", "space_group": "Cmcm", "property": "relaxed structure and formation energy", "method": {"name": "r²SCAN", "program": "our DFT code", "known_error": "On alloys and other crystals with few anions or none in our tests, it missed measured formation enthalpies by 0.05 eV per atom and volumes by 1.5% on average. Its competing phases and elements may have used any of our builds. Put on one zero, their energies agreed within 0.13 meV per atom in nine of ten, but about one magnetic run in fifty ended in another state."}, "notes": ["A learned potential took the relaxation's first steps, and DFT finished it. No distortion of lower symmetry was looked for, except any that an order of spins or orbitals brings, so the crystal may be unstable against one.", "The values with spin–orbit coupling rest on a further run, with no atom moved. All the others leave it out. In our tests on six compounds, our DFT code and VASP differed by 0.01 eV per atom on average in the coupling's effect on the formation energy.", "The hull is built from a list of measured and predicted phases of these elements, in the same method. Most of those were relaxed by a learned potential and then loosely by DFT, which in a few left the potential's cell as it was.", "In our tests the cohesive energies of 22 transition metals missed by 0.4 eV per atom on average, and a compound carries its elements' errors in proportion.", "The states at the Fermi level are averaged over about 0.1 eV.", "A label such as Pt1 counts that element's sites, in the structure's order.", "The formation energy is relative to hcp Y (ferromagnetic in r²SCAN, unlike the real metal; the moments lower that metal by about 40 meV per Y atom), fcc Pt and α-Ga.", "Our list of phases has no other structure of this formula, so none was compared."], "structure": {"cell": {"a": 3.895, "b": 15.788, "c": 6.71}, "sites": [["Y", "4c", 0, 0.3989, 0.25], ["Pt", "4a", 0, 0, 0], ["Pt", "4c", 0, 0.5763, 0.25], ["Pt", "8f", 0, 0.1753, 0.0444], ["Ga", "4c", 0, 0.7362, 0.25]], "relaxed_in": "r²SCAN", "before_relaxation": {"source": "a calculated one from the Alexandria database", "space_group": "Cmcm", "cell": {"a": 3.904, "b": 15.932, "c": 6.796}, "sites": [["Y", "4c", 0, 0.3989, 0.25], ["Pt", "4a", 0, 0, 0], ["Pt", "4c", 0, 0.576, 0.25], ["Pt", "8f", 0, 0.175, 0.0446], ["Ga", "4c", 0, 0.7369, 0.25]]}}, "values": {"formation_energy_eV_per_atom": -0.898, "energy_above_hull_meV_per_atom": 64, "cohesive_energy_eV_per_atom": 5.84, "band_gap_eV": 0.0, "states_at_fermi_level_per_eV_per_atom": 0.39, "unenhanced_sommerfeld_coefficient_mJ_per_K2_per_mol_of_atoms": 0.92, "density_g_per_cm3": 15.12, "volume_Å3_per_atom": 17.19, "magnetic_order": "none", "formation_energy_with_spin_orbit_eV_per_atom": -0.859, "band_gap_with_spin_orbit_eV": 0.0, "states_at_fermi_level_with_spin_orbit_per_eV_per_atom": 0.39, "dimensions_of_bonding": 3, "is_polar": false, "nearest_neighbours_Å": {"Pt–Ga": 2.42, "Pt–Pt": 2.76, "Y–Pt": 2.8}, "neighbours": {"Y": "11 Pt at 2.80 to 3.38 Å and 2 Ga at 3.22 Å", "Pt1": "8 Pt (2 at 2.78, 4 at 2.84 and 2 at 3.35 Å) and 4 Y at 3.03 Å [distorted cuboctahedron]", "Pt2": "1 Ga at 2.53 Å, 3 Y (1 at 2.80 and 2 at 3.38 Å) and 8 Pt (4 at 2.84 and 4 at 2.85 Å) [cuboctahedron]", "Pt3": "3 Ga (1 at 2.42 and 2 at 2.57 Å), 4 Pt (1 at 2.76, 1 at 2.78 and 2 at 2.85 Å) and 2 Y at 3.01 Å", "Ga": "7 Pt (2 at 2.42, 1 at 2.53 and 4 at 2.57 Å) and 2 Y at 3.22 Å"}, "shortest_distances_of_other_pairs_Å": {"Y–Y": 3.89, "Ga–Ga": 3.89}, "lowest_mixture_of_other_formulas": [{"formula": "Y2Pt9Ga3", "space_group": "C2/c", "share_of_atoms": 0.778, "formation_energy_eV_per_atom": -0.935, "structure_is_by_analogy": true}, {"formula": "YPt3", "space_group": "Pm-3m", "share_of_atoms": 0.222, "formation_energy_eV_per_atom": -1.057, "structure_is_from": "the Materials Project"}], "energy_above_that_mixture_meV_per_atom": 64}, "notes_on_the_results": {"notes": ["No lower state came from starting with parallel spins."]}, "run_times": {"relaxation_and_ground_state": ["The learned potential PET-MAD, first guess at the structure, which DFT may not use (12 atoms): 11 s on 4 vCPUs (AMD EPYC).", "Our DFT code, r²SCAN single point, 4 runs (12 atoms): from 10 s (162 k-points, light settings) to 26 s (162 k-points, spin-polarised, light settings) on 4 vCPUs, summing to 77 s.", "Our DFT code, r²SCAN single point (12 atoms, 480 k-points): 13 s on 16 vCPUs (AMD EPYC).", "Our DFT code, r²SCAN relaxation, 2 runs (12 atoms): 11 s (200 k-points, 6 steps) and 20 s (480 k-points, 5 steps) on 16 vCPUs (AMD EPYC).", "Our DFT code, r²SCAN single point with band energies (12 atoms, 240 k-points, bands at 217 k-points): 16 s on 16 vCPUs (AMD EPYC).", "Our DFT code, r²SCAN single point with density of states (12 atoms, 135 k-points, 1,080-point k-mesh for the density of states): 16 s on 16 vCPUs (AMD EPYC).", "Our DFT code, r²SCAN+SOC single point with density of states (12 atoms, 135 k-points, 1,080-point k-mesh for the density of states): 43 s on 16 vCPUs (AMD EPYC).", "Together these used 38 vCPU-minutes."]}}